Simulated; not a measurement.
{"formula": "Cu3MgO4", "space_group": "Pmm2", "property": "relaxed structure and formation energy", "method": {"name": "r²SCAN+U (U = 3 eV on Cu)", "program": "dft", "known_error": "On oxides, oxysalts and halides of mono- and divalent Cu in our tests, each left out of the fit of its elements' energies, it missed measured formation enthalpies by 0.02 eV per atom on average. Its competing phases and elements may have used one too. Put on one zero, their energies agreed within 0.13 meV per atom in nine of ten, but about one magnetic run in fifty ended in another state."}, "notes": ["A learned potential took the relaxation's first steps, and DFT finished it. No distortion of lower symmetry was looked for, except any that an order of spins or orbitals brings, so the crystal may be unstable against one.", "The hull is built from a list of measured and predicted phases of these elements, in the same method. Most of those were relaxed by a learned potential and then loosely by DFT, which in a few left the potential's cell as it was.", "The energies of the metals with a U, and of O₂, F₂ and Cl₂, each have a shift that is fitted to measured formation enthalpies.", "A label such as Cu1 counts that element's sites, in the structure's order.", "The formation energy is relative to Cu's fitted energy, hcp Mg and O₂'s fitted energy.", "Our list of phases has no other structure of this formula, so none was compared.", "Its gap is called direct or indirect in the zone of the magnetic cell, which is twice as large as the crystal's primitive cell and folds its bands.", "In our tests on ten oxides and oxychlorides of divalent Cu, the gap in r²SCAN with a U missed measured ones by 0.4 eV on average, and was from 1.0 too narrow to 0.4 too wide.", "r²SCAN+U can choose the wrong magnetic order, or give one to a crystal that really has none."], "caution": "Some of these results are doubtful; see the notes after them.", "values": {"formation_energy_eV_per_atom": -1.333, "energy_above_hull_meV_per_atom": 39, "band_gap_eV": 1.0, "gap_is_direct": false, "least_direct_gap_eV": 1.07, "density_g_per_cm3": 5.83, "volume_Å3_per_atom": 9.93, "magnetic_order": "antiferromagnetic", "kind_of_order_is_decided_in_this_method": true, "net_moment_μB_per_formula_unit": 0.0, "dimensions_of_bonding": 3, "is_polar": true, "nearest_neighbours_Å": {"Cu–O": 1.93, "Mg–O": 2.01}, "neighbours": {"Cu1": "6 O (2 at 2.01, 2 at 2.17 and 2 at 2.21 Å) [CuO₆ octahedron, angles 84 to 96°]", "Cu2 and Cu4": "6 O (4 at 1.93 to 2.00 and 2 at 2.54 to 2.79 Å) [CuO₆ octahedron, uneven bonds, angles 83 to 98°]", "Cu3 and Cu5": "5 O (4 at 1.93 to 2.00 and 1 at 2.54 Å) [1 more O at 2.84 Å]", "Mg1 and Mg2": "6 O at 2.01 to 2.20 Å [MgO₆ octahedron, angles 83 to 96°]", "O1": "6 Cu (2 at 1.95, 2 at 2.01 and 2 at 2.55 Å)", "O2 and O4": "4 Cu (2 at 1.93 and 2 at 2.54 Å) and 2 Mg at 2.01 Å", "O3": "6 Cu (5 at 1.94 to 2.21 and 1 at 2.76 Å)", "O5 and O7": "3 Cu at 1.95 to 2.00 Å and 2 Mg at 2.12 to 2.18 Å", "O6": "4 Cu (1 at 1.95, 2 at 2.00 and 1 at 2.79 Å) and 2 Mg at 2.13 and 2.20 Å"}, "shortest_distances_of_other_pairs_Å": {"Cu–Cu": 2.79, "Cu–Mg": 2.9, "Mg–Mg": 3.19}, "lowest_mixture_of_other_formulas": [{"formula": "CuO", "space_group": "C2/c", "share_of_atoms": 0.75, "formation_energy_eV_per_atom": -0.813, "structure_is_from": "the Materials Project"}, {"formula": "MgO", "space_group": "Fm-3m", "share_of_atoms": 0.25, "formation_energy_eV_per_atom": -3.047, "structure_is_from": "the Materials Project"}], "energy_above_that_mixture_meV_per_atom": 39}, "structure": {"cell": {"a": 3.974, "b": 18.773, "c": 3.195}, "sites": [["Cu", "1a", 0, 0, 0], ["Cu", "2g", 0, 0.1686, 0.1819], ["Cu", "2g", 0, 0.332, 0.1832], ["Cu", "2h", 0.5, 0.083, 0.5468], ["Cu", "2h", 0.5, 0.4183, 0.5289], ["Mg", "1b", 0, 0.5, 0.9847], ["Mg", "2h", 0.5, 0.2504, 0.7274], ["O", "1c", 0.5, 0, 0.9134], ["O", "1d", 0.5, 0.5, 0.8948], ["O", "2g", 0, 0.0797, 0.4929], ["O", "2g", 0, 0.2504, 0.8167], ["O", "2g", 0, 0.4232, 0.4732], ["O", "2h", 0.5, 0.173, 0.2422], ["O", "2h", 0.5, 0.327, 0.2389]], "relaxed_in": "r²SCAN+U (U = 3 eV on Cu)", "before_relaxation": {"source": "a calculated one from the Alexandria database", "space_group": "Pmm2", "cell": {"a": 4.047, "b": 18.929, "c": 3.243}, "sites": [["Cu", "1a", 0, 0, 0], ["Cu", "2g", 0, 0.1677, 0.1866], ["Cu", "2g", 0, 0.3318, 0.1879], ["Cu", "2h", 0.5, 0.0824, 0.5319], ["Cu", "2h", 0.5, 0.4182, 0.5081], ["Mg", "1b", 0, 0.5, 0.9632], ["Mg", "2h", 0.5, 0.2503, 0.7364], ["O", "1c", 0.5, 0, 0.8668], ["O", "1d", 0.5, 0.5, 0.8537], ["O", "2g", 0, 0.0784, 0.4761], ["O", "2g", 0, 0.25, 0.8421], ["O", "2g", 0, 0.4237, 0.455], ["O", "2h", 0.5, 0.1731, 0.2538], ["O", "2h", 0.5, 0.3262, 0.2424]]}}, "notes_on_the_results": {"notes": ["Occupations of the d shells' natural orbitals, out of 1 for each spin, with U = 3 eV on Cu: Cu1, majority 1.00 × 3, 0.99 × 2 and minority 1.00 × 3, 0.99, 0.32; Cu2, majority 1.00 × 3, 0.99, 0.98 and minority 1.00 × 3, 0.98, 0.40; Cu3, majority 1.00 × 3, 0.99, 0.98 and minority 1.00 × 3, 0.98, 0.39; Cu4, majority 1.00 × 3, 0.99, 0.98 and minority 1.00 × 3, 0.98, 0.38. Other sites are left out.", "The electrons with a U may settle in several states, and this is the lowest that a search found in this cell."]}, "run_times": {"relaxation_and_ground_state": ["The learned potential PET-MAD, first guess at the structure, which DFT may not use (24 atoms): 23 s on 4 vCPUs (AMD EPYC).", "r²SCAN+U single point, 3 runs (24 atoms): from 31 s (84 k-points, light settings) to 63 s (36 k-points, spin-polarised) on 4 vCPUs (AMD EPYC), summing to 2.3 min.", "r²SCAN+U single point, 62 runs (spin-polarised): from 18 s (24 atoms, 84 k-points, light settings) to 3.4 min (48 atoms, 48 k-points, light settings) on 16 vCPUs, summing to 48 min.", "r²SCAN+U search for the lowest filling of the orbitals, 2 runs (spin-polarised, light settings): 50 s (48 atoms, 9 k-points) and 4.0 min (24 atoms, 18 k-points) on 4 vCPUs (AMD EPYC).", "r²SCAN+U relaxation, 3 runs (spin-polarised): from 53 s (24 atoms, 84 k-points, 6 steps) to 3.0 min (48 atoms, 24 k-points, 5 steps) on 16 vCPUs, summing to 5.3 min.", "r²SCAN+U single point with band energies, 2 runs (48 atoms, 96 k-points, spin-polarised): 1.7 min (bands at 22 k-points) and 2.4 min (bands at 55 k-points) on 16 vCPUs (AMD EPYC).", "Together these used 16 vCPU-hours."]}}